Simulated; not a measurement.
{"subject": "A step of wet etching: the Si–N bond of Si(NH₂)(OH)₂–N(SiH₃)₂, attacked in water by water, helped by NH₃, with 3 further water molecules", "context": "The cluster is a free molecule that stands for one site of silicon nitride, with no lattice to hold it. The etchant is met in ammonia and the SC-1 clean. Clusters and etchants are crossed systematically, so this needn't be a workable etch, and one step's rate isn't a film's etch rate.", "cluster_smiles": "N[Si:1](O)(O)[N:2]([SiH3])[SiH3]", "etchant_smiles": "[OH2:3].N", "numbered_atoms": "1 is the centre, 2 leaves it, and 3 or an atom like it attacks. Protons on N, O, S and halogens are free to move, so the names are of the starting forms.", "total_charge": 0, "method": {"search": "A learned potential (OrbMol-v2), with a correction for the solvent that we fitted to DFT, searched at random for the complexes, intermediates and saddles, with protons passing directly or by way of the other molecules. It kept only paths on which the named etchant breaks the named bond, though a water may bind the centre too, and which leave the cluster's other bonds whole. So an attack by another of the molecules, on another bond or on a capping group may be faster. Most of that search ran on a quicker network that we taught to copy the potential, which then refined the lowest. All structures are closed shells, so no path by way of radicals, or of the solid's own electrons and holes, was searched.", "structures_and_vibrations": "B3LYP-D4 in PySCF, in a C-PCM continuum of water with SMD's radii (but at least 2 Å for metals), then converged the lowest candidates, followed each saddle downhill to both its ends by relaxations in short steps, and gave the vibrations, by differences of its forces. Its basis is def2-SVP on H to F, and def2-TZVP on heavier atoms without the main groups' f functions, with diffuse functions on N, chalcogens and halogens. Every structure, vibration and energy here is from DFT or beyond. ", "energies": "Final energies are single points by PySCF, in the def2-TZVPD basis with density fitting, in SMD's continuum of water at 25 °C, with SMD18's radii for Br and I and at least 2 Å for each metal. Elements past Kr have def2's scalar-relativistic core potentials, and there is no other relativity, no spin–orbit coupling and no counterpoise correction. The second continuum is C-PCM, with 1.2 times the van der Waals radii (1.32 Å for H, and at least 2.4 Å for metals) and no surface tensions. The values in a vacuum are on the same structures. There most ions with two or more negative charges don't bind their last electrons, which only the basis holds in. CCSD(T) is a composite estimate of its basis limit in a vacuum, with ωB97M-V's solvation energy added: Hartree–Fock in quadruple zeta, MP2's correlation extrapolated from triple and quadruple zeta (both by PySCF), and Psi4's DLPNO-CCSD(T) less its local MP2 in triple zeta, with its normal cut-offs, but for a tight one on pairs and looser ones on triples. The bases are jun-cc-pV(n+d)Z for H, B to F and Al to Cl, cc-pwCVnZ for the d block, and aug-cc-pwCVnZ less its highest diffuse shell for the heavier p block, with core potentials from Cu on. The d block's outer cores and the heavier p block's d shells are correlated, and other cores are frozen. On 14 small reactions of ours, the local approximation was 0.014 eV (0.6% of their mean size) from canonical CCSD(T) on average, and at most 0.04 eV (3%), and bound every complex a little too weakly.", "charges_and_bond_orders": "Charges, Wiberg's bond orders (both in intrinsic atomic orbitals) and frontier levels are ωB97M-V's in SMD. Atoms are numbered by their lines in that point's own structure, and angles are in degrees.", "free_energies": "A free energy adds to each method's energy the zero-point and thermal terms of a rigid rotor and harmonic oscillator, with Grimme's free-rotor entropy for soft modes, at 1 mol/L. Each state is the lowest arrangement that was found for it, with no symmetry number or entropy of conformers, so values are for one bond. Changes of conformer and of hydrogen bonds, the moves of protons away from an intermediate's centre or within the reactants' and products' complexes, and a metal's uptake of water are all taken to be fast.", "barriers_and_rates": "The barrier is the largest rise in free energy along the path, from the separate reactants, their complex, or any intermediate that is reached before that rise's top. B3LYP-D4, with estimated thermal terms, judges which minima off the path are so reached. But where such a minimum seemed deep enough to raise the barrier, and its way in lay within about 30 kJ/mol of that top, ωB97M-V at 25 °C settles it for all methods. Every method's barrier is along the path that is lowest by ωB97M-V, which needn't be its own lowest. Rates are Eyring's, with no tunnelling or recrossing. The continuum is that of pure water at 25 °C at every temperature, which is a rough stand-in for a hot or concentrated bath, and its own entropy is counted in the energy. Bringing molecules together costs a gas's entropy here, so a barrier from the separate reactants probably grows too fast with temperature, by roughly 15 kJ/mol in 100 K, and these rates give no reliable activation energy."}, "known_errors": "These calculations missed their check against measurements, in every method. On 31 measured rates of molecules in water, ωB97M-V's barriers are 13 kJ/mol (17%) off on average, which is over a hundredfold in rate. It orders 49 of 53 clearly different pairs of molecules' rates rightly, but its differences are about as far off as the measured ones are large. Against 19 etch rates of Si, Ge and their compounds, each taken as one site's barrier, it's 27 kJ/mol (30%) off, and orders only 16 of 21 clear pairs rightly, so it doesn't predict selectivities. Its 22 activation energies are 30 kJ/mol (51%) too low on average. No molecule tested an oxidation, fluoride's attack on Si, or any bond of Si or Ge but Si–O, and nothing tested HfO₂, ZrO₂, a low-k film or any III–V compound but AlN. For Si–N bonds, ωB97M-V's barriers are 38 kJ/mol (40%) too low on average against six etch rates of silicon nitride, and they wrongly make it faster than silica in dilute HF. Water's own path also runs in such a bath, so a barrier above water's doesn't mean that this etchant slows the step. In our own tests, three new searches in place of the one, with an earlier and less thorough way of following them up, moved 102 barriers by 4 kJ/mol (6%) on average, 13 of them by over 10, and by at most 26. Converging and vibrating the structures again in a triple-zeta basis on every atom moved 21 smaller cases' barriers by 1.2 kJ/mol (1.4%) on average, and by at most 4. The forces leave out the grid's response. Adding it, on a finer grid, moved 34 structures' free energies by 0.3 kJ/mol on average (0.4% of a typical barrier), and by at most 3.", "separate_reactants": {"about": "The zero of every level is the cluster alone at 1 mol/L, and the etchant together with its waters at 1 mol/L, each in the continuum.", "cluster": {"centre": "Si2", "centre's_charge": 1.84, "centre's_neighbours": [{"atoms": "Si2–N5", "group": "N(Si)(Si), which leaves", "length_ang": 1.724, "bond_order": 0.73, "charge": -1.34, "hydrogen_bonds_accepted": 0}, {"atoms": "Si2–N1", "group": "NH₂", "length_ang": 1.697, "bond_order": 0.83, "charge": -1.05, "hydrogen_bonds_accepted": 0, "angle_from_the_leaving_atom": 110}, {"atoms": "Si2–O3", "group": "OH", "length_ang": 1.65, "bond_order": 0.74, "charge": -0.91, "hydrogen_bonds_accepted": 0, "angle_from_the_leaving_atom": 115}, {"atoms": "Si2–O4", "group": "OH", "length_ang": 1.653, "bond_order": 0.73, "charge": -0.9, "hydrogen_bonds_accepted": 0, "angle_from_the_leaving_atom": 102}], "highest_filled_eV": -9.826, "lowest_empty_eV": 0.737}, "etchant_with_its_waters": {"molecules": "NH₃ + 4 H₂O", "highest_filled_eV": -10.638, "imaginary_modes_counted_as_real_per_cm": ["34i"]}}, "mechanism": "associative: the centre takes a new group, and the bond breaks afterwards", "lowest_path_found": [{"point": "the reactants' complex", "molecules": "Si₃H₉N₂O₂⁻ + NH₄⁺ + 4 H₂O", "free_energy_at_25_C_kJ_per_mol": {"ωB97M-V": 17.3, "PBE0-D3(BJ)": 4.7, "r²SCAN-D4": 2.9, "LC-ωPBE-D3(BJ)": 10.8, "ωB97M-V in C-PCM": 25.4}, "energy_without_thermal_terms_by_ωB97M-V_kJ_per_mol": -52.9, "centre": "Si2", "centre's_charge": 1.79, "centre's_neighbours": [{"atoms": "Si2–N5", "group": "N(Si)(Si), which leaves", "length_ang": 1.75, "bond_order": 0.68, "charge": -1.34, "hydrogen_bonds_accepted": 0}, {"atoms": "Si2–N1", "group": "NH₂", "length_ang": 1.742, "bond_order": 0.73, "charge": -1.01, "hydrogen_bonds_accepted": 1, "angle_from_the_leaving_atom": 108}, {"atoms": "Si2–O3", "group": "O", "length_ang": 1.599, "bond_order": 0.9, "charge": -1.03, "hydrogen_bonds_accepted": 3, "angle_from_the_leaving_atom": 111}, {"atoms": "Si2–O4", "group": "OH", "length_ang": 1.658, "bond_order": 0.73, "charge": -0.93, "hydrogen_bonds_accepted": 0, "angle_from_the_leaving_atom": 107}]}, {"point": "saddle 1", "what": "Between the two ends of its descents, Si2–O11 forms and H31 moves from O11 to N9.", "unstable_mode_per_cm": "782i", "that_mode_mostly_changes": ["N9–H31", "O11–H31"], "free_energy_at_25_C_kJ_per_mol": {"ωB97M-V": 57.3, "PBE0-D3(BJ)": 51.7, "r²SCAN-D4": 43.1, "LC-ωPBE-D3(BJ)": 53.4, "ωB97M-V in C-PCM": 61.5}, "energy_without_thermal_terms_by_ωB97M-V_kJ_per_mol": -16.1, "centre": "Si2", "centre's_charge": 1.77, "centre's_neighbours": [{"atoms": "Si2–N5", "group": "N(Si)(Si), which leaves", "length_ang": 1.765, "bond_order": 0.68, "charge": -1.33, "hydrogen_bonds_accepted": 0}, {"atoms": "Si2–N1", "group": "NH₂", "length_ang": 1.751, "bond_order": 0.74, "charge": -1.0, "hydrogen_bonds_accepted": 1, "angle_from_the_leaving_atom": 121}, {"atoms": "Si2–O3", "group": "OH", "length_ang": 1.745, "bond_order": 0.58, "charge": -0.93, "hydrogen_bonds_accepted": 0, "angle_from_the_leaving_atom": 92}, {"atoms": "Si2–O4", "group": "OH", "length_ang": 1.709, "bond_order": 0.66, "charge": -0.87, "hydrogen_bonds_accepted": 1, "angle_from_the_leaving_atom": 120}, {"atoms": "Si2–O11", "group": "OH₂", "length_ang": 1.899, "bond_order": 0.42, "charge": -0.79, "hydrogen_bonds_accepted": 0, "angle_from_the_leaving_atom": 88}], "other_changing_bonds": [{"atoms": "N9–H31", "length_ang": 1.319, "bond_order": 0.41}, {"atoms": "O11–H31", "length_ang": 1.188, "bond_order": 0.45}]}, {"point": "intermediate 1", "what": "an adduct", "molecules": "Si₃H₁₁N₂O₃⁻ + NH₄⁺ + 3 H₂O", "free_energy_at_25_C_kJ_per_mol": {"ωB97M-V": 51.0, "PBE0-D3(BJ)": 49.2, "r²SCAN-D4": 40.2, "LC-ωPBE-D3(BJ)": 49.3, "ωB97M-V in C-PCM": 60.6}, "energy_without_thermal_terms_by_ωB97M-V_kJ_per_mol": -41.7, "centre": "Si2", "centre's_charge": 1.77, "centre's_neighbours": [{"atoms": "Si2–N5", "group": "N(Si)(Si), which leaves", "length_ang": 1.776, "bond_order": 0.67, "charge": -1.32, "hydrogen_bonds_accepted": 0}, {"atoms": "Si2–N1", "group": "NH₂", "length_ang": 1.759, "bond_order": 0.73, "charge": -1.0, "hydrogen_bonds_accepted": 1, "angle_from_the_leaving_atom": 121}, {"atoms": "Si2–O3", "group": "OH", "length_ang": 1.711, "bond_order": 0.65, "charge": -0.88, "hydrogen_bonds_accepted": 1, "angle_from_the_leaving_atom": 116}, {"atoms": "Si2–O4", "group": "OH", "length_ang": 1.793, "bond_order": 0.53, "charge": -0.9, "hydrogen_bonds_accepted": 1, "angle_from_the_leaving_atom": 93}, {"atoms": "Si2–O11", "group": "OH", "length_ang": 1.8, "bond_order": 0.51, "charge": -0.87, "hydrogen_bonds_accepted": 1, "angle_from_the_leaving_atom": 92}]}, {"point": "saddle 2", "what": "Between the two ends of its descents, H23 moves from O8 to N1.", "unstable_mode_per_cm": "808i", "that_mode_mostly_changes": ["O8–H23", "N1–H23"], "free_energy_at_25_C_kJ_per_mol": {"ωB97M-V": 68.0, "PBE0-D3(BJ)": 56.4, "r²SCAN-D4": 46.9, "LC-ωPBE-D3(BJ)": 61.2, "ωB97M-V in C-PCM": 73.9}, "energy_without_thermal_terms_by_ωB97M-V_kJ_per_mol": -11.1, "centre": "Si2", "centre's_charge": 1.8, "centre's_neighbours": [{"atoms": "Si2–N5", "group": "N(Si)(Si), which leaves", "length_ang": 1.766, "bond_order": 0.69, "charge": -1.32, "hydrogen_bonds_accepted": 0}, {"atoms": "Si2–N1", "group": "NH₃", "length_ang": 1.831, "bond_order": 0.58, "charge": -0.86, "hydrogen_bonds_accepted": 0, "angle_from_the_leaving_atom": 117}, {"atoms": "Si2–O3", "group": "OH", "length_ang": 1.772, "bond_order": 0.54, "charge": -0.89, "hydrogen_bonds_accepted": 1, "angle_from_the_leaving_atom": 93}, {"atoms": "Si2–O4", "group": "OH", "length_ang": 1.789, "bond_order": 0.53, "charge": -0.88, "hydrogen_bonds_accepted": 1, "angle_from_the_leaving_atom": 93}, {"atoms": "Si2–O10", "group": "OH", "length_ang": 1.688, "bond_order": 0.71, "charge": -0.91, "hydrogen_bonds_accepted": 0, "angle_from_the_leaving_atom": 120}], "other_changing_bonds": [{"atoms": "N1–H23", "length_ang": 1.222, "bond_order": 0.5}, {"atoms": "O8–H23", "length_ang": 1.303, "bond_order": 0.36}]}, {"point": "intermediate 2", "what": "an adduct", "molecules": "Si₃H₁₂N₂O₃ + NH₃ + 3 H₂O", "free_energy_at_25_C_kJ_per_mol": {"ωB97M-V": 8.8, "PBE0-D3(BJ)": 7.3, "r²SCAN-D4": 0.8, "LC-ωPBE-D3(BJ)": 6.6, "ωB97M-V in C-PCM": 14.8}, "energy_without_thermal_terms_by_ωB97M-V_kJ_per_mol": -64.5, "centre": "Si2", "centre's_charge": 1.8, "centre's_neighbours": [{"atoms": "Si2–N5", "group": "N(Si)(Si), which leaves", "length_ang": 1.768, "bond_order": 0.66, "charge": -1.34, "hydrogen_bonds_accepted": 0}, {"atoms": "Si2–N1", "group": "NH₃", "length_ang": 2.029, "bond_order": 0.39, "charge": -0.75, "hydrogen_bonds_accepted": 0, "angle_from_the_leaving_atom": 90}, {"atoms": "Si2–O3", "group": "OH", "length_ang": 1.678, "bond_order": 0.72, "charge": -0.91, "hydrogen_bonds_accepted": 0, "angle_from_the_leaving_atom": 121}, {"atoms": "Si2–O4", "group": "OH", "length_ang": 1.756, "bond_order": 0.58, "charge": -0.89, "hydrogen_bonds_accepted": 1, "angle_from_the_leaving_atom": 96}, {"atoms": "Si2–O8", "group": "OH", "length_ang": 1.663, "bond_order": 0.72, "charge": -0.91, "hydrogen_bonds_accepted": 1, "angle_from_the_leaving_atom": 114}]}, {"point": "saddle 3", "what": "Between the two ends of its descents, H28 moves from O10 to N5.", "unstable_mode_per_cm": "502i", "that_mode_mostly_changes": ["O10–H28", "N5–H28"], "free_energy_at_25_C_kJ_per_mol": {"ωB97M-V": 59.7, "PBE0-D3(BJ)": 50.0, "r²SCAN-D4": 39.1, "LC-ωPBE-D3(BJ)": 52.3, "ωB97M-V in C-PCM": 62.8}, "energy_without_thermal_terms_by_ωB97M-V_kJ_per_mol": -12.5, "note": "By ωB97M-V, with the thermal terms, it lies under a neighbouring minimum, and so is no barrier from that side.", "centre": "Si2", "centre's_charge": 1.81, "centre's_neighbours": [{"atoms": "Si2–N5", "group": "NH(Si)(Si), which leaves", "length_ang": 1.947, "bond_order": 0.47, "charge": -1.18, "hydrogen_bonds_accepted": 0}, {"atoms": "Si2–N1", "group": "NH₃", "length_ang": 2.0, "bond_order": 0.42, "charge": -0.76, "hydrogen_bonds_accepted": 0, "angle_from_the_leaving_atom": 178}, {"atoms": "Si2–O3", "group": "OH", "length_ang": 1.648, "bond_order": 0.72, "charge": -0.91, "hydrogen_bonds_accepted": 1, "angle_from_the_leaving_atom": 90}, {"atoms": "Si2–O4", "group": "OH", "length_ang": 1.669, "bond_order": 0.7, "charge": -0.89, "hydrogen_bonds_accepted": 0, "angle_from_the_leaving_atom": 89}, {"atoms": "Si2–O8", "group": "OH", "length_ang": 1.655, "bond_order": 0.75, "charge": -0.95, "hydrogen_bonds_accepted": 0, "angle_from_the_leaving_atom": 93}], "other_changing_bonds": [{"atoms": "N5–H28", "length_ang": 1.181, "bond_order": 0.54}, {"atoms": "O10–H28", "length_ang": 1.369, "bond_order": 0.3}]}, {"point": "intermediate 3", "what": "an adduct", "molecules": "Si₃H₁₃N₂O₃⁺ + NH₃ + OH⁻ + 2 H₂O", "free_energy_at_25_C_kJ_per_mol": {"ωB97M-V": 64.2, "PBE0-D3(BJ)": 56.1, "r²SCAN-D4": 45.7, "LC-ωPBE-D3(BJ)": 59.5, "ωB97M-V in C-PCM": 64.4}, "energy_without_thermal_terms_by_ωB97M-V_kJ_per_mol": -11.5, "centre": "Si2", "centre's_charge": 1.83, "centre's_neighbours": [{"atoms": "Si2–N5", "group": "NH(Si)(Si), which leaves", "length_ang": 2.061, "bond_order": 0.38, "charge": -1.13, "hydrogen_bonds_accepted": 0}, {"atoms": "Si2–N1", "group": "NH₃", "length_ang": 1.978, "bond_order": 0.43, "charge": -0.76, "hydrogen_bonds_accepted": 0, "angle_from_the_leaving_atom": 177}, {"atoms": "Si2–O3", "group": "OH", "length_ang": 1.653, "bond_order": 0.7, "charge": -0.94, "hydrogen_bonds_accepted": 0, "angle_from_the_leaving_atom": 91}, {"atoms": "Si2–O4", "group": "OH", "length_ang": 1.638, "bond_order": 0.77, "charge": -0.93, "hydrogen_bonds_accepted": 0, "angle_from_the_leaving_atom": 87}, {"atoms": "Si2–O8", "group": "OH", "length_ang": 1.642, "bond_order": 0.78, "charge": -0.96, "hydrogen_bonds_accepted": 0, "angle_from_the_leaving_atom": 91}]}, {"point": "saddle 4", "what": "Between the two ends of its descents, Si2–N5 breaks and H32 moves from O8 to O10.", "unstable_mode_per_cm": "645i", "that_mode_mostly_changes": ["O10–H32", "O8–H32"], "free_energy_at_25_C_kJ_per_mol": {"ωB97M-V": 60.1, "PBE0-D3(BJ)": 53.9, "r²SCAN-D4": 42.1, "LC-ωPBE-D3(BJ)": 54.0, "ωB97M-V in C-PCM": 68.7}, "energy_without_thermal_terms_by_ωB97M-V_kJ_per_mol": -11.0, "note": "By ωB97M-V, with the thermal terms, it lies under a neighbouring minimum, and so is no barrier from that side.", "centre": "Si2", "centre's_charge": 1.81, "centre's_neighbours": [{"atoms": "Si2–N5", "group": "NH(Si)(Si), which leaves", "length_ang": 2.058, "bond_order": 0.37, "charge": -1.1, "hydrogen_bonds_accepted": 0}, {"atoms": "Si2–N1", "group": "NH₃", "length_ang": 1.979, "bond_order": 0.43, "charge": -0.76, "hydrogen_bonds_accepted": 0, "angle_from_the_leaving_atom": 177}, {"atoms": "Si2–O3", "group": "OH", "length_ang": 1.65, "bond_order": 0.71, "charge": -0.91, "hydrogen_bonds_accepted": 1, "angle_from_the_leaving_atom": 87}, {"atoms": "Si2–O4", "group": "OH", "length_ang": 1.67, "bond_order": 0.69, "charge": -0.9, "hydrogen_bonds_accepted": 0, "angle_from_the_leaving_atom": 85}, {"atoms": "Si2–O8", "group": "OH", "length_ang": 1.614, "bond_order": 0.86, "charge": -1.03, "hydrogen_bonds_accepted": 0, "angle_from_the_leaving_atom": 92}], "other_changing_bonds": [{"atoms": "O8–H32", "length_ang": 1.158, "bond_order": 0.47}, {"atoms": "O10–H32", "length_ang": 1.266, "bond_order": 0.38}]}, {"point": "the products' complex", "molecules": "SiH₇NO₄ + Si₂H₇N + NH₃ + 2 H₂O", "free_energy_at_25_C_kJ_per_mol": {"ωB97M-V": -28.3, "PBE0-D3(BJ)": -25.5, "r²SCAN-D4": -35.3, "LC-ωPBE-D3(BJ)": -28.0, "ωB97M-V in C-PCM": -14.9}, "energy_without_thermal_terms_by_ωB97M-V_kJ_per_mol": -98.0, "centre": "Si2", "centre's_charge": 1.85, "centre's_neighbours": [{"atoms": "Si2–N5", "group": "NH(Si)(Si), which leaves", "length_ang": 3.926, "bond_order": 0, "charge": -1.2, "hydrogen_bonds_accepted": 0}, {"atoms": "Si2–N1", "group": "NH₃", "length_ang": 1.99, "bond_order": 0.41, "charge": -0.75, "hydrogen_bonds_accepted": 0}, {"atoms": "Si2–O3", "group": "OH", "length_ang": 1.749, "bond_order": 0.59, "charge": -0.9, "hydrogen_bonds_accepted": 1}, {"atoms": "Si2–O4", "group": "OH", "length_ang": 1.659, "bond_order": 0.73, "charge": -0.94, "hydrogen_bonds_accepted": 1}, {"atoms": "Si2–O8", "group": "OH", "length_ang": 1.681, "bond_order": 0.7, "charge": -0.93, "hydrogen_bonds_accepted": 0}, {"atoms": "Si2–O11", "group": "OH", "length_ang": 1.686, "bond_order": 0.66, "charge": -0.89, "hydrogen_bonds_accepted": 1}]}], "barrier": {"at_25_C_kJ_per_mol": {"ωB97M-V": 68.0, "PBE0-D3(BJ)": 56.4, "r²SCAN-D4": 46.9, "LC-ωPBE-D3(BJ)": 61.2, "ωB97M-V in C-PCM": 73.9}, "range_over_the_methods_kJ_per_mol": 27.0, "that_range_as_percent_of_ωB97M-V's_barrier": 40, "by_ωB97M-V_it_runs": "from the separate reactants to saddle 2", "its_parts_by_ωB97M-V_kJ_per_mol": {"energy_in_a_vacuum": 6.7, "the_continuum": -17.8, "zero_point_energy": 13.3, "thermal_enthalpy": -8.8, "minus_T_times_entropy": 74.5}, "the_same_rise_by_the_structures'_B3LYP-D4_kJ_per_mol": 68.7}, "rates": [{"celsius": 25, "barrier_by_ωB97M-V_kJ_per_mol": 68.0, "log10_of_the_rate_per_second_with_1_mol_per_L_of_etchant": {"ωB97M-V": 0.9, "PBE0-D3(BJ)": 2.9, "r²SCAN-D4": 4.6, "LC-ωPBE-D3(BJ)": 2.1, "ωB97M-V in C-PCM": -0.2}, "log10_of_the_dilute_rate_constant_from_the_separate_reactants_by_ωB97M-V_L_per_mol_s": 0.9}, {"celsius": 80, "barrier_by_ωB97M-V_kJ_per_mol": 81.7, "log10_of_the_rate_per_second_with_1_mol_per_L_of_etchant": {"ωB97M-V": 0.8, "PBE0-D3(BJ)": 2.5, "r²SCAN-D4": 3.9, "LC-ωPBE-D3(BJ)": 1.8, "ωB97M-V in C-PCM": -0.1}}], "net_reaction": {"about": "That bond's reaction with the neutral reagent, between separate molecules in the continuum with no explicit water, each at 1 mol/L but for water, which is pure. Against eight measured equilibria, ωB97M-V's net reactions are 28 kJ/mol (109%) too favourable for the four in which HF replaces a borate's OH, and 6 (47%) off on average for the rest.", "smiles": "N[Si](O)(O)N([SiH3])[SiH3] + O >> N[Si](O)(O)O + [SiH3]N[SiH3]", "free_energy_at_25_C_kJ_per_mol": {"ωB97M-V": -40.0, "PBE0-D3(BJ)": -37.6, "r²SCAN-D4": -43.7, "LC-ωPBE-D3(BJ)": -34.6, "CCSD(T)": -39.9, "ωB97M-V in C-PCM": -42.3}, "energy_without_thermal_terms_by_ωB97M-V_kJ_per_mol": -19.4}, "other_saddles_or_held_points": {"about": "These are the structures' own B3LYP-D4 energies, with no thermal terms, above the reactants' complex. None is on the paths above.", "list": [{"between": ["intermediate 2", "an adduct"], "is_a_saddle": true, "energy_kJ_per_mol": 23.1, "changing_bonds_ang": ["O–H 1.26", "N–H 1.24"]}, {"between": ["the products' complex", "an adduct"], "is_a_saddle": true, "energy_kJ_per_mol": 56.6, "changing_bonds_ang": ["Si–N 2.63"]}, {"between": ["an adduct", "an adduct"], "is_a_saddle": true, "energy_kJ_per_mol": 57.7, "changing_bonds_ang": ["O–H 1.13", "N–H 1.39"]}, {"between": ["intermediate 2", "an adduct"], "is_a_saddle": true, "energy_kJ_per_mol": 60.2, "changing_bonds_ang": ["Si–O 2.14"]}, {"between": ["the products' complex", "an adduct"], "is_a_saddle": true, "energy_kJ_per_mol": 63.3, "changing_bonds_ang": ["Si–N 2.55"]}, {"between": ["an adduct", "an adduct"], "is_a_saddle": true, "energy_kJ_per_mol": 67.0, "changing_bonds_ang": ["N–H 1.31", "N–H 1.31"]}, {"between": ["the products' complex", "intermediate 2"], "is_a_saddle": true, "energy_kJ_per_mol": 68.0, "changing_bonds_ang": ["Si–N 2.51", "O–H 1.46", "N–H 1.11"]}]}, "starts_in_the_search": 9775, "series": ["Si–N(SiH₃)₂, with NH₂ or OH on the centre, in which what changes is the number of OH groups on the centre", "Si(NH₂)(OH)₂–N(SiH₃)₂ with each etchant"], "structures_ang": {"the separate cluster": ["N -1.350 0.827 1.599", "Si -0.063 -0.157 1.097", "O -0.504 -1.651 1.643", "O 1.455 0.200 1.646", "N 0.132 -0.035 -0.611", "Si -1.292 -0.124 -1.620", "Si 1.706 0.233 -1.321", "H -1.839 0.652 2.474", "H -1.383 1.812 1.344", "H 0.151 -2.362 1.593", "H 1.636 0.141 2.595", "H -2.321 -0.958 -0.956", "H -0.936 -0.737 -2.922", "H -1.872 1.218 -1.885", "H 1.525 0.271 -2.794", "H 2.655 -0.857 -0.986", "H 2.299 1.524 -0.896"], "the reactants' complex": ["N -0.962 -1.977 0.575", "Si 0.057 -0.844 -0.269", "O 0.706 0.199 0.754", "O 1.181 -1.718 -1.120", "N -0.939 -0.012 -1.443", "Si -1.433 1.616 -1.089", "Si -1.268 -0.779 -2.966", "O 2.452 -0.820 2.535", "N -0.695 1.107 2.820", "O 2.626 1.729 -0.215", "O 2.953 0.010 -2.319", "O -2.825 -0.678 2.197", "H -1.499 -2.610 -0.021", "H -0.480 -2.551 1.270", "H 3.138 -1.271 2.022", "H 1.842 -1.169 -1.609", "H -2.067 1.712 0.249", "H -0.306 2.582 -1.128", "H -2.424 2.039 -2.111", "H -1.501 -2.231 -2.763", "H -0.153 -0.631 -3.939", "H -2.481 -0.180 -3.574", "H 1.820 -0.464 1.852", "H -1.579 0.558 2.755", "H -0.078 0.794 1.996", "H -0.902 2.108 2.757", "H -0.230 0.916 3.713", "H 3.371 1.662 0.401", "H 1.893 1.175 0.196", "H 2.558 0.417 -3.105", "H 2.904 0.707 -1.614", "H -3.478 -0.247 1.625", "H -2.201 -1.149 1.569"], "saddle 1": ["N 1.630 -1.182 -0.457", "Si 0.661 0.255 -0.209", "O 1.663 1.265 -1.218", "O -0.668 0.543 -1.244", "N 0.916 1.290 1.199", "Si 1.086 0.637 2.793", "Si 1.212 2.976 0.917", "O 0.367 -2.629 -2.507", "N -2.504 0.364 1.814", "O -1.408 -3.033 -0.454", "O -0.490 -0.798 0.875", "O -0.546 -0.308 -3.853", "H 1.624 -1.898 0.267", "H 2.585 -1.019 -0.769", "H 1.330 1.399 -2.115", "H -1.486 0.089 -0.999", "H -0.191 0.495 3.542", "H 1.760 -0.684 2.779", "H 1.939 1.564 3.586", "H 0.916 3.693 2.192", "H 2.615 3.324 0.571", "H 0.306 3.545 -0.108", "H 0.040 -1.924 -3.107", "H 0.889 -2.120 -1.823", "H -2.759 0.001 2.736", "H -3.318 0.260 1.203", "H -2.320 1.366 1.916", "H -0.868 -2.948 -1.281", "H -2.325 -2.887 -0.733", "H -0.813 -1.631 0.450", "H -1.448 -0.254 1.321", "H -0.561 0.104 -2.954", "H 0.164 0.149 -4.328"], "intermediate 1": ["N 1.198 -0.300 0.908", "Si -0.451 0.111 0.456", "O -0.834 1.154 -0.845", "O -0.429 1.566 1.503", "N -1.834 -0.610 1.306", "Si -2.037 -2.329 1.259", "Si -2.945 0.416 2.148", "O 0.939 1.493 -2.870", "N 1.859 -1.724 -2.128", "O 1.578 3.289 0.649", "O -0.377 -1.241 -0.730", "O 2.872 1.145 -0.857", "H 1.540 0.051 1.800", "H 1.488 -1.270 0.797", "H -0.996 2.063 -0.556", "H -0.186 1.393 2.423", "H -0.763 -3.056 1.488", "H -2.654 -2.850 0.009", "H -2.954 -2.716 2.367", "H -3.354 1.594 1.342", "H -2.457 0.905 3.466", "H -4.182 -0.367 2.423", "H 0.852 0.783 -3.522", "H 0.240 1.312 -2.191", "H 1.672 -1.724 -3.137", "H 2.254 -2.632 -1.863", "H 2.539 -0.983 -1.915", "H 0.847 2.708 0.972", "H 2.130 2.682 0.114", "H -1.106 -1.220 -1.366", "H 0.952 -1.538 -1.582", "H 2.292 1.288 -1.637", "H 2.308 0.610 -0.232"], "saddle 2": ["N -1.458 0.667 -0.338", "Si -0.254 -0.523 0.360", "O -0.938 -1.694 -0.781", "O 0.457 0.789 1.347", "N -0.763 -1.445 1.778", "Si 0.085 -1.240 3.278", "Si -2.079 -2.566 1.619", "O -0.492 1.702 -2.426", "N 2.145 1.824 -2.164", "O 1.271 -0.780 -0.316", "O 2.464 2.392 0.602", "O -1.022 -0.782 -3.427", "H -1.721 1.420 0.301", "H -2.321 0.216 -0.650", "H -0.394 -2.489 -0.865", "H -0.164 1.299 1.885", "H -0.278 -0.004 4.021", "H -0.260 -2.385 4.163", "H 1.558 -1.260 3.100", "H -3.244 -1.972 0.917", "H -1.727 -3.848 0.954", "H -2.541 -2.918 2.991", "H -1.004 1.211 -1.333", "H -0.963 2.513 -2.667", "H 2.578 2.526 -2.771", "H 2.363 2.041 -1.165", "H 1.726 1.806 0.928", "H 1.070 1.817 -2.303", "H 1.977 -0.256 0.086", "H 2.529 0.904 -2.399", "H 3.265 2.052 1.027", "H -0.852 0.172 -3.222", "H -1.016 -1.190 -2.530"], "intermediate 2": ["N 1.758 -1.578 -0.938", "Si 0.457 -0.036 -0.729", "O -0.270 -0.769 -2.052", "O -0.819 1.170 -0.687", "N 1.793 1.102 -0.945", "Si 1.746 2.216 -2.274", "Si 2.909 1.363 0.355", "O 0.289 -0.579 0.833", "N -1.454 0.555 2.536", "O -0.734 -3.082 1.141", "O -3.344 0.297 -0.282", "O -3.382 -2.080 1.193", "H 1.284 -2.484 -0.871", "H 2.495 -1.582 -0.229", "H -3.333 -1.257 0.656", "H -1.133 0.558 3.507", "H 0.933 1.646 -3.374", "H 3.122 2.467 -2.773", "H 1.166 3.539 -1.910", "H 3.948 2.319 -0.105", "H 2.258 1.940 1.561", "H 3.567 0.097 0.771", "H -0.282 -2.204 1.069", "H 2.221 -1.551 -1.850", "H -0.662 1.895 -0.066", "H -1.058 -0.301 -2.364", "H -2.305 -0.011 2.506", "H -0.366 -0.090 1.441", "H -0.445 -3.446 1.991", "H -2.422 0.628 -0.449", "H -3.737 0.189 -1.160", "H -1.729 1.514 2.313", "H -2.471 -2.444 1.185"], "saddle 3": ["N -0.681 0.698 2.679", "Si -0.262 0.826 0.727", "O 0.707 -0.504 0.810", "O 0.395 2.342 0.962", "N 0.129 1.003 -1.172", "Si -0.029 2.658 -1.812", "Si 1.615 0.163 -1.676", "O -1.886 0.628 0.477", "N 1.785 -1.510 3.028", "O -1.950 -0.164 -2.043", "O -0.405 -3.012 0.145", "O -1.546 -2.719 -2.382", "H 0.126 0.829 3.297", "H -1.073 -0.222 2.900", "H -0.029 -2.125 0.322", "H 0.335 2.767 1.829", "H -1.196 3.327 -1.203", "H 1.214 3.430 -1.601", "H -0.262 2.541 -3.273", "H 2.763 0.504 -0.812", "H 1.925 0.675 -3.040", "H 1.398 -1.292 -1.780", "H -0.870 -2.820 -3.067", "H -1.386 1.384 2.967", "H 2.497 -2.196 2.765", "H -2.366 0.328 -2.765", "H 2.249 -0.823 3.628", "H -0.776 0.440 -1.679", "H -1.714 -1.721 -2.320", "H 1.108 -2.003 3.616", "H 1.104 -0.858 1.686", "H -2.128 0.368 -0.456", "H -0.793 -2.940 -0.758"], "intermediate 3": ["N 0.160 1.039 2.467", "Si 0.139 0.432 0.585", "O 0.850 -1.003 0.992", "O 1.161 1.624 0.119", "N 0.074 -0.124 -1.398", "Si 0.096 1.284 -2.493", "Si 1.247 -1.412 -1.779", "O -1.499 0.555 0.624", "N 2.043 3.626 1.692", "O -2.513 -0.892 -1.222", "O -2.404 -3.339 -0.472", "O -0.804 -2.998 1.673", "H -0.392 0.404 3.051", "H -0.241 1.974 2.597", "H -1.946 -3.832 -1.168", "H 1.471 2.358 0.748", "H -0.702 2.388 -1.928", "H 1.492 1.685 -2.764", "H -0.526 0.857 -3.772", "H 2.588 -1.054 -1.277", "H 1.325 -1.501 -3.262", "H 0.769 -2.707 -1.260", "H -1.383 -3.176 0.880", "H 1.103 1.060 2.868", "H 1.296 4.177 2.123", "H -3.148 -0.573 -1.878", "H 2.655 3.319 2.452", "H -0.909 -0.535 -1.489", "H -0.341 -3.831 1.844", "H 2.591 4.276 1.122", "H 0.255 -1.757 1.257", "H -2.016 0.056 -0.104", "H -2.491 -2.380 -0.830"], "saddle 4": ["N -0.044 1.165 2.649", "Si -0.015 0.889 0.690", "O 0.675 -0.603 0.834", "O 1.008 2.191 0.471", "N 0.133 0.645 -1.349", "Si 0.089 2.202 -2.238", "Si 1.476 -0.448 -1.813", "O -1.619 1.044 0.616", "N 1.895 -1.515 3.022", "O -2.722 0.144 -1.341", "O -0.964 -2.844 0.399", "O -2.191 -2.314 -2.060", "H -0.576 0.417 3.105", "H -0.517 2.040 2.897", "H -0.394 -2.056 0.533", "H 1.177 2.789 1.212", "H -0.810 3.156 -1.562", "H 1.468 2.716 -2.354", "H -0.435 1.915 -3.596", "H 2.699 -0.081 -1.077", "H 1.726 -0.207 -3.261", "H 1.085 -1.857 -1.639", "H -1.526 -2.282 -2.763", "H 0.876 1.188 3.099", "H 2.416 -2.364 2.788", "H -3.094 0.821 -1.923", "H 2.567 -0.864 3.436", "H -0.775 0.184 -1.569", "H -2.415 -1.350 -1.863", "H 1.239 -1.770 3.764", "H 1.138 -0.916 1.691", "H -2.187 0.659 -0.316", "H -1.381 -2.695 -0.480"], "the products' complex": ["N -2.277 1.067 0.891", "Si -0.443 1.794 0.628", "O 1.186 2.423 0.534", "O -0.521 1.153 -0.900", "N -0.548 -1.816 -0.911", "Si 1.052 -2.389 -0.637", "Si -2.021 -2.680 -1.133", "O -1.174 3.280 0.919", "N 1.742 0.985 -2.391", "O 3.393 0.829 0.756", "O -0.031 0.804 1.930", "O -1.017 -1.681 2.637", "H -2.315 0.048 0.805", "H -2.656 1.298 1.814", "H 1.998 1.842 -2.887", "H 0.332 1.143 -1.444", "H 0.983 -3.824 -0.269", "H 1.938 -2.258 -1.827", "H 1.702 -1.629 0.464", "H -1.831 -4.075 -0.663", "H -2.470 -2.731 -2.552", "H -3.114 -2.034 -0.357", "H -1.261 -1.602 3.570", "H -2.929 1.446 0.199", "H -0.626 -0.788 -0.965", "H 2.528 0.756 -1.777", "H 1.688 0.244 -3.093", "H 2.588 1.397 0.656", "H 3.056 -0.077 0.681", "H 0.903 0.849 2.182", "H 1.358 3.002 -0.222", "H -0.668 -0.792 2.395", "H -0.547 4.016 0.966"]}, "run_times": ["search by a learned potential (OrbMol-v2) plus a model of solvation (33 atoms): 820 s on 32 vCPUs (AMD EPYC).", "convergence of saddles, with the descents to their ends, by B3LYP-D4 in C-PCM water, in PySCF, 10 runs (33 atoms): 425 to 2,128 s each on 16 vCPUs (AMD EPYC, Intel Xeon).", "relaxation of the lowest candidates by B3LYP-D4 in C-PCM water, in PySCF, 5 runs (33 atoms): 476 to 911 s each on 16 vCPUs (AMD EPYC, Intel Xeon).", "vibrations by B3LYP-D4 in C-PCM water, in PySCF, 9 runs (33 atoms): 872 to 1,485 s each on 32 vCPUs (AMD EPYC, Intel Xeon).", "def2-TZVPD single points in PySCF, in four functionals in SMD water, and in ωB97M-V also in C-PCM and a vacuum, 16 runs (33 atoms): 607 to 1,088 s each on 8 vCPUs (AMD EPYC, Intel Xeon).", "search by a learned potential (OrbMol-v2) plus a model of solvation, 2 runs (16 to 17 atoms): 276 to 433 s each on 16 vCPUs (AMD EPYC).", "relaxation of the lowest candidates by B3LYP-D4 in C-PCM water, in PySCF (17 atoms): 175 s on 8 vCPUs (AMD EPYC).", "vibrations by B3LYP-D4 in C-PCM water, in PySCF (17 atoms): 204 s on 16 vCPUs (AMD EPYC).", "relaxation of the lowest candidates by B3LYP-D4 in C-PCM water, in PySCF, 4 runs (3 to 16 atoms): 17 to 155 s each on 4 vCPUs (AMD EPYC).", "vibrations by B3LYP-D4 in C-PCM water, in PySCF, 4 runs (3 to 16 atoms): 7 to 267 s each on 4 vCPUs (AMD EPYC).", "search by a learned potential (OrbMol-v2) plus a model of solvation, 3 runs (3 to 10 atoms): 10 to 237 s each on 4 vCPUs (AMD EPYC).", "def2-TZVPD single points in PySCF, in four functionals in SMD water, and in ωB97M-V also in C-PCM and a vacuum, 5 runs (3 to 17 atoms): 18 to 252 s each on 4 vCPUs (AMD EPYC)."]}